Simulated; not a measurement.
{"material": "amorphous Hf₅₄Al₄₆ oxynitride with 44% N", "nominal_atomic_percent": {"Al": 18.77, "Hf": 22.03, "N": 26.05, "O": 33.15}, "how_its_cells_were_made": "The learned potential PET-MAD-S 1.6 cooled 6 melts of about 100 atoms (starting temperature 4000 to 4300 K) at 89 to 95 K/ps, with its pressure corrected to DFT's, to 45% of their starting temperature, and then to 300 K in a few ps. VASP, in r²SCAN+rVV10 without spin, then relaxed each glass's atoms and volume at 0 K. Springs kept the hot anions from pairing. So fast a quench leaves more disorder than a real glass has, and the composition may really crystallise or unmix.", "cells": 6, "density": {"method": "The volume that VASP's r²SCAN+rVV10 gave after the learned potential's quench.", "known_error": "It was 4% from the measured density (root mean square) in 45 oxide glasses and dense films.", "g_per_cm3": 7.35}, "thermal_conductivity": {"method": "Calculated by the harmonic theory of Allen and Feldman, in r²SCAN+rVV10 without spin, by our plane-wave PAW DFT code. That relaxed each cell's atoms again at its volume, to 0.003 eV/Å, and found its force constants by perturbation theory, at 500 eV and Γ. They were interpolated to 4×4×4 wavevectors, with the long-ranged forces of the Born charges. A mode's diffusivity sums its couplings to the others by the heat flux, and we gave that sum's delta function a Gaussian's standard deviation of 1.3 to 1.4 meV, which is four spacings of the lower half of the modes. The modes have Bose–Einstein statistics, and the structure is frozen at every temperature. Anharmonicity, the long free paths of sound waves, any electrons' heat and a film's interfaces are left out.", "known_error": "It usually reads low, and it failed its check on films. For about 55 bulk oxide glasses at room temperature, it gave a median 0.8 of the measured value, and 0.65 to 1.1 for eight in ten. About a quarter of those were measured as diffusivities, which we multiplied by our own heat capacities. For 19 oxide and nitride films the median was 0.8 too, but that range was 0.5 to 1.6, and it predicted the changes between one laboratory's films no better than assuming none. In–Zn and In–Ga–Zn oxides read 0.45 to 0.75, and no oxide of Hf or Zr could be checked. Other temperatures are nearly unchecked, and the cold values can be much lower still, as Si₃N₄'s was at 100 K.", "numerical_tests": "In tests on three to fourteen oxide cells each, other k-points, a higher cutoff or HSE06 moved the value at 300 K by under 2%. Twice the atoms moved Al₂O₃'s by 2%, and SiO₂'s by −1 ± 8%. VASP's force constants, with our own sum, agreed within 3% in two cells.", "at_300_k_w_per_m_k": 0.804, "its_standard_error_over_the_cells": 0.01, "by_cell_at_300_k_w_per_m_k": {"1": 0.849, "2": 0.807, "3": 0.818, "4": 0.778, "5": 0.806, "6": 0.767}, "thermal_diffusivity_at_300_k_mm2_per_s": 0.332, "by_temperature_w_per_m_k": {"100 K": 0.352, "150 K": 0.507, "200 K": 0.633, "250 K": 0.731, "300 K": 0.804, "400 K": 0.899, "500 K": 0.954, "600 K": 0.988}}, "minimum_thermal_conductivity": {"method": "Cahill and Pohl's formula, for comparison, with the speeds of sound from Voigt's averages of VASP's r²SCAN+rVV10 elastic constants. For those a learned potential proposed how the ions follow a strain.", "known_error": "For about 75 oxides and nitrides, the value at 300 K was a median 1.0 times the measured one, and 0.7 to 1.6 for eight in ten. Such cells' Young's moduli average about a fifth under the measured ones, so the speeds are probably a tenth low.", "longitudinal_and_transverse_speeds_km_per_s": [5.57, 2.94], "at_300_k_w_per_m_k": 1.1, "at_high_temperature_w_per_m_k": 1.2}, "thermodynamics": {"method": "Our harmonic sums over the same r²SCAN+rVV10 modes of our DFT code, at constant volume.", "known_error": "They weren't checked against measurements. They leave out anharmonicity, expansion, the glass transition and the configurational entropy.", "heat_capacity_j_per_g_k": {"100 K": 0.124, "150 K": 0.191, "200 K": 0.249, "250 K": 0.294, "300 K": 0.329, "400 K": 0.376, "500 K": 0.404, "600 K": 0.421}, "vibrational_entropy_at_300_k_j_per_k_and_mole_of_atoms": 17.5, "zero_point_energy_mev_per_atom": 78.0}, "vibrations": {"method": "Our sums over the same harmonic r²SCAN+rVV10 modes and Allen–Feldman diffusivities of our DFT code, with the cells pooled. A participation ratio is 1 where all atoms share a mode's energy equally.", "known_error": "They weren't checked against measurements. In four cells of various glasses, VASP's wavenumbers agreed within about 5 cm⁻¹ (root mean square). So small a cell describes the lowest band poorly, and overstates a localised mode's participation ratio.", "columns": ["per cent of the modes", "their mean diffusivity in mm²/s", "per cent of the conductivity at 300 K", "their mean participation ratio at Γ", "per cent of the infrared intensity at Γ, by the Born charges of every cell"], "by_wavenumber_per_cm": {"0 to 100": [7.8, 0.551, 18.3, 0.18, 1.0], "100 to 200": [16.0, 0.329, 21.6, 0.23, 3.4], "200 to 300": [12.5, 0.299, 14.1, 0.36, 8.7], "300 to 400": [13.3, 0.329, 14.8, 0.37, 14.4], "400 to 500": [12.9, 0.323, 12.3, 0.35, 18.6], "500 to 600": [12.2, 0.281, 8.5, 0.32, 23.6], "600 to 700": [9.8, 0.27, 5.4, 0.29, 14.5], "700 to 800": [8.5, 0.261, 3.6, 0.24, 8.9], "800 to 900": [5.7, 0.194, 1.4, 0.14, 5.1], "900 to 1000": [1.1, 0.068, 0.1, 0.04, 1.3], "1000 to 1100": [0.2, 0.032, 0.0, 0.02, 0.4]}}, "dielectric_response": {"method": "Perturbation theory in r²SCAN+rVV10 by our DFT code, on a shifted 2×2×2 mesh, with the ions' part from the harmonic modes at Γ. One soft mode can dominate that part in a cell, so these are medians over every cell.", "known_error": "These weren't themselves checked against measurements. In 356 oxide cells both constants were a median 2% above those of a method in VASP, whose static constant erred by about 25% against measured oxides. That one was 1.6 to 1.8 times too high for five of nine films with much La or Zr, and only 0.4 to 0.6 of the four highest measured constants, those of Nb₂O₅, SrTa₂O₆, LaLuO₃ and a bismuth borate.", "electronic_dielectric_constant": 4.84, "static_dielectric_constant": 18.3, "mean_born_charges_e": {"Al": 2.85, "Hf": 4.64, "N": -2.92, "O": -2.4}}, "run_times": ["r²SCAN+rVV10 relaxation, perturbation theory with a field and Allen–Feldman sums in our DFT code, 6 runs (98 to 103 atoms): 455 to 780 s each on 16 vCPUs (AMD EPYC)."]}